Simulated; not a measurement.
{"formula": "SrMg2V2O8", "space_group": "I4_1cd", "property": "piezoelectric response", "method": {"name": "r²SCAN, from the Berry phases and stresses of strained cells, the Born charges and the vibrations at Γ, at 0 K", "program": "dft", "known_error": "In our tests of r²SCAN on three crystals like wurtzite, d₃₃ was 2 to 20% from the measured one, and a soft crystal's coefficients, or those whose electrons' and atoms' parts largely cancel, can be much further off."}, "notes": ["The coefficients are the independent ones of one domain, in Voigt's notation, with x along a and y in the plane of a and b. e is for a held strain, and d for a free crystal. Both change sign in the inverted crystal.", "The remaining notes are on the crystal's structure and ground state.", "In our tests on thirteen oxides of pentavalent V, the gap in r²SCAN was from 13% narrower than the measured one to 30% wider, and more often wider."], "caution": "Some of these results are doubtful; see the notes after them.", "structure": {"cell": {"a": 12.23, "c": 8.446}, "sites": [["Sr", "8a", 0, 0, 0], ["Mg", "16b", 0.1662, 0.1688, 0.2825], ["V", "16b", 0.0807, 0.2604, 0.9129], ["O", "16b", 0.001, 0.1723, 0.3165], ["O", "16b", 0.0024, 0.3538, 0.5032], ["O", "16b", 0.157, 0.1821, 0.043], ["O", "16b", 0.16, 0.3305, 0.7763]], "relaxed_in": "r²SCAN", "starting_structure": "a calculated one from the Materials Cloud three-dimensional crystals database, as copied in the data set Massive Atomic Diversity"}, "values": {"largest_longitudinal_e_C_per_m2": 0.61, "largest_longitudinal_d_pC_per_N": 4.1, "largest_shear_d_pC_per_N": 4.5, "size_of_hydrostatic_d_pC_per_N": 4.4, "largest_longitudinal_g_mV_m_per_N": 34.1, "largest_thickness_coupling_k2_percent": 2.1, "largest_shear_thickness_coupling_k2_percent": 1.1, "largest_clamped_film_e31f_C_per_m2": 0.03, "largest_harvesting_figure_GPa": 0.01, "e_C_per_m2": {"e15": -0.26, "e31": -0.26, "e33": -0.61}, "d_pC_per_N": {"d15": -4.5, "d31": -0.1, "d33": -4.1}, "elastic_constants_GPa": {"C11": 162, "C12": 64.0, "C13": 55.3, "C33": 145, "C44": 57.8, "C66": 45.5}}, "ground_state": {"method": "r²SCAN", "program": "dft", "energy_above_hull_meV_per_atom": 0, "magnetic_order": "none"}, "notes_on_the_results": {"notes": ["The longitudinal e is largest in size along c, at −0.61 C/m². Of that, +0.05 comes from the electrons with the atoms held, and −0.66 from the atoms' shifts, to which the vibration at 56 cm⁻¹ (46% Sr, 26% O and 26% V, by kinetic energy) gives −0.50.", "A plate's most nearly longitudinal thickness vibration has a coupling k² of up to 2.1%, with the plate's normal along c. Along it, the static permittivity with the cell held is 13.4, and the stiffness against stretching is 145 GPa. A shear thickness vibration's k² is up to 1.1%, with the normal along any direction normal to c. Its motion is along (x, y, z) = (0.00, 0.00, 1.00) if the normal lies along x, with an e of 0.26 C/m² in size and a stiffness at zero field of 57.8 GPa. The static permittivity along that normal is 12.1.", "In a film that its substrate holds in the plane, the transverse coefficient e₃₁,f, which is the charge on its faces for a stretch in the plane, is up to 0.03 C/m² in size, with the film's normal along c. The harvesting figure e₃₁,f²/ε is under 0.1 GPa.", "In size, the largest longitudinal d is 4.1 pC/N, along c. The largest voltage coefficient g of a plate with electrodes on its faces, which is d over the free crystal's permittivity, both along its normal, is 34.1 mV m/N, along c. The largest shear coefficient of any cut is 4.5 pC/N in size, with the field along any direction normal to c, and the shear in a plane that contains the field. The hydrostatic coefficient, which is the polarisation that an equal pressure on all sides gives, is 4.4 pC/N in size. For a field along the polar axis, in whichever sense gives the larger result, the least of the three principal strain coefficients is 0.1 pC/N. That is no further from zero than its error of 0.8 pC/N, so its sign isn't settled."]}, "run_times": {"this_property": ["r²SCAN DFPT Γ-point phonons, permittivity and Born charges with their ground state (52 atoms, 3×3×3 k-mesh, further k-points of its own for the field's response): 4.2 min on 16 vCPUs (AMD EPYC).", "r²SCAN single point with Berry-phase polarisation (52 atoms, 3×3×3 k-mesh): 49 s on 4 vCPUs (AMD EPYC).", "r²SCAN single point with Berry-phase polarisation, 4 runs (52 atoms, 3×3×3 k-mesh): 16 to 20 s each on 16 vCPUs (AMD EPYC), summing to 73 s.", "Together these used 90 vCPU-minutes."]}}